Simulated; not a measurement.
{"formula": "InI2", "space_group": "Pnna", "property": "point defect", "of": {"defect": "I vacancy", "site": ["I", "8e", 0.01, 0.5484, 0.8184]}, "method": {"name": "r²SCAN+rVV10 supercell at one k-point, searched from several starting structures in PBEsol, corrected for its size, and set against HSE06's band edges", "program": "VASP 6.6.1, with our DFT code for the band edges and the permittivity, and pydefect 0.10.1 for the correction", "known_error": "Seven anion vacancies' levels were 0.6 eV from measured ones on average; formation energies were 0.5 eV off for Schottky and Frenkel pairs, nearly all in halides, and a like calculation of neutral oxygen vacancies was 0.8 eV off."}, "notes": ["Charges from +3 to −3 were calculated, in a supercell of 48 atoms whose images lie 13.7 Å apart. There, at one mean-value k-point, away from Γ, VASP relaxed 15 defect structures with PBEsol, and then, with r²SCAN+rVV10, the best at each charge that the defect held. A relaxation stops, often at its first step in the second functional, once it is predicted to gain under 4 meV more in the first or 8 meV in the second, and that gain is counted. One that runs out of steps may have up to 50 meV left. The size correction (after Kumagai and Oba) uses a static permittivity of 12.8 to 15.7 by axis. Of two sites it is on the one that is lowest at a charge of +1, by 0.17 eV in PBEsol. Its other charges were started only there, and on another site its levels may differ.", "Only the nearest neighbours are listed, so longer bonds may be left out.", "The remaining notes are on the crystal's structure and ground state.", "The gap of a halide in r²SCAN+rVV10 is typically 25 to 35% too narrow, by our tests."], "caution": "Some of these results are doubtful; see the notes after them.", "structure": {"cell": {"a": 8.396, "b": 10.852, "c": 11.119}, "sites": [["In", "4c", 0.25, 0, 0.1769], ["In", "4d", 0.6558, 0.25, 0.25], ["I", "8e", 0.01, 0.5484, 0.8184], ["I", "8e", 0.1549, 0.6969, 0.4585]], "relaxed_in": "r²SCAN+rVV10", "starting_structure": "a measured one from the Crystallography Open Database"}, "values": {"stable_charges": null, "transition_levels": null, "formation_energy_with_fermi_level_at_valence_band_top_eV": null, "formation_energy_with_fermi_level_in_mid_gap_eV": null}, "ground_state": {"method": "r²SCAN+rVV10", "program": "our DFT code", "energy_above_hull_meV_per_atom": 5, "magnetic_order": "none"}, "notes_on_the_results": {"notes": ["The band edges are HSE06's, by our DFT code, 2.2 eV apart. Aligned by the mean electrostatic potential, HSE06's valence-band top lies 0.23 eV below r²SCAN+rVV10's, and its conduction-band bottom 0.21 eV above r²SCAN+rVV10's, whose gap is 1.77 eV with the supercell's settings. These values leave out spin–orbit coupling, which narrows the ground state's gap by 0.04 eV. Unless it is said below, a deep level stays put while those edges move, so its depth changes by that edge's shift.", "The defect's levels aren't settled, since at a charge of +3 the whole cell rearranged. Started from the same rearrangement, the perfect supercell gains nothing that matters in PBEsol, so the rearrangement is the defect's own, and reaches too far for this cell.", "The study goes on without counting those runs of the defect, so none of the numbers below is settled. That leaves no calculated state at a charge of +3, though one there may be stable. It may lie far lower, so any formation energy below may be far too high, and any charge beyond those that were calculated is a guess. As the Fermi level rises through the gap, the defect's charge goes from +1 to −1. (+1/−1) lies 1.36 eV above the valence-band top and 0.86 eV below the conduction-band bottom. It takes more than one electron at once (negative U), and there the charge 0 lies 0.26 eV higher with its electron self-trapped (and its self-interaction taken out).", "At a charge of +1, one In atom nearby moves 1.7 Å away from the site, and then has 4 I at 2.70 to 2.89 Å. At a charge of −1, one In atom nearby moves 1.0 Å towards the site, and then has 3 I at 3.11 to 3.16 Å.", "Formation energy, not settled: 0.60 eV with the Fermi level in mid-gap (−0.51 eV at the valence-band top and −0.01 eV at the conduction-band bottom), with a chemical potential, counted from the element at 0 K, of −0.69 eV for I, in equilibrium with solid In₂I₃ (structure by analogy) and solid InI₃ (structure by analogy). By these energies the crystal can't form from I₂ at 1000 K and 1 bar (−1.06 eV for I), so, of the growths that its competing phases allow, the one that needs the least of that gas is taken, whether or not it is the best. Where the energy is below zero, the defect would form until it had moved the Fermi level. These energies put the crystal 5 meV per atom above its competing phases of other formulas, which is within the functional's error, so it is taken as level with them, which narrows the chemical potentials' range or fixes them.", "At a charge of 0 the defect can capture a hole from the valence-band top, which frees 1.62 eV. Its luminescence isn't settled, since its levels aren't, so these numbers are only for information. The atoms then move, by 8.1 amu^½ Å in mass-weighted distance, and give 0.85 eV to phonons, so the emission peaks at 0.77 eV. Of that relaxation, 0.25 eV is the correction for the cell's size, mostly for the ions' polarisation beyond it. The motion and its forces are only those within the cell. By the forces that set off that motion, the phonons' mean energy is 12 meV, and so the Huang–Rhys factor is 73. That makes the band 0.23 eV wide at half its height in the cold, and 0.50 eV at 300 K. The two states' parabolas cross 0.17 eV up, which is the classical barrier to capture without light. Any error in HSE06's gap passes into these energies. This capture is at the level (+1/0), 1.62 eV above the valence-band top and 0.60 eV below the conduction-band bottom. That isn't among the levels above, since the state at a charge of 0 misses being stable by 0.26 eV where it comes nearest. In that state the electron traps itself. 36% of its orbital is on one In, with 52% in all on four I nearby. The In's 4 bonds to I, of 2.70 to 2.90 Å, lengthen by between 0.18 and 0.24 Å.", "At a charge of +3 at least one starting structure didn't settle, or rearranged the whole cell, and is left out.", "These further numbers aren't settled. A state at a charge of +3 isn't counted, since the whole cell rearranged. If it is counted, then by r²SCAN+rVV10's own states, at +3, +1, 0, −1, −2 and −3, without the trapped one, (+3/+1) lies 0.20 eV above the valence-band top."]}, "run_times": {"this_property": ["Our DFT code, r²SCAN single point (24 atoms, 12 k-points): 25 s on 4 vCPUs (AMD EPYC).", "Our DFT code, r²SCAN single point (24 atoms, 54 k-points): 20 s on 16 vCPUs (AMD EPYC).", "Our DFT code, r²SCAN single point with band energies, 2 runs (24 atoms): 14 s (36 k-points, bands at 4 k-points) and 31 s (12 k-points, bands at 46 k-points) on 16 vCPUs (AMD EPYC).", "Our DFT code, r²SCAN single point with band energies (24 atoms, 12 k-points, bands at 4 k-points): 29 s on 4 vCPUs (AMD EPYC).", "Our DFT code, HSE06 single point with band energies (24 atoms, 4 k-points, bands at 1 k-point): 5.6 min on 32 vCPUs (Intel Xeon).", "Our DFT code, r²SCAN DFPT Γ-point phonons, permittivity and Born charges with their ground state (24 atoms, 16 k-points, further k-points of its own for the field's response): 3.0 min on 16 vCPUs (AMD EPYC).", "Our DFT code, r²SCAN DFPT Γ-point phonons with their ground state (24 atoms, 72 k-points): 8.6 min on 16 vCPUs (Intel Xeon).", "pydefect, finite-size charge corrections, 26 runs: 1 to 4 s each on 4 vCPUs, summing to 58 s.", "Its runs, timed or not, include those on the perfect crystal, and any on an element, but not those behind its hull of competing phases."]}}